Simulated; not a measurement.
{"material": "amorphous Hf₀.₅Si₀.₅O₁.₄₅N₀.₃₆ on Si", "family": "amorphous insulators on silicon, germanium and other cubic channels", "design": {"channel": "Si", "host": "Hf", "guest": "Si", "share": 0.5, "nitrogen": 0.2}, "what": "one cell of amorphous Hf₀.₅Si₀.₅O₁.₄₅N₀.₃₆", "formula": "Hf19N14O55Si19", "method": "Quenched from the melt with the learned potential PET-MAD, which also gave the vibrations, and relaxed with its cell in r²SCAN (our DFT code). The gap with vibrations is from one snapshot, so its difference from the gap at rest is noisy. A gap is at Γ. It passes over one filled level for every 20 anions, and up to as many empty ones that are spread over fewer than ten atoms. The optical permittivity is from r²SCAN in VASP.", "check_against_measurements": {"summary": "This method failed its check, against internal photoemission from one group on 12 channels and photoemission from seven groups on silicon. Between channels, a change in the insulator's conduction edge over the channel's valence edge was 0.68 eV off (root mean square), where 0.5 was allowed and predicting no change gives 0.70. A change of insulator was 0.69 eV off for electrons, against 0.64, and 0.87 for holes, against 0.92. Without silica, both were about twice as far off as predicting no change. Against internal photoemission, the conduction edges of insulators other than silica lay 0.5 eV too low on silicon, on average, and 0.5 eV too high on germanium. Barriers for holes were 0.7 eV too high on average, and Al₂O₃'s and HfO₂'s on silicon 0.9 to 2.3 eV too high. Nine of the alloy channels weren't compared, SiGe among them. The channel's gap, which the barrier for electrons subtracts, is unchecked, as are the density, the permittivity and the bonds.", "properties": {}}, "caveats": ["By our own rule, a cell is partly crystallised if its cations' strongest Bragg peak is over half a perfect crystal's. Glassy ones have 0.15 to 0.4 of it, and some lie between.", "The hybrid's gaps of these glasses can miss those of real films by about 2 eV either way. Silica's is 9.9 eV against a measured 8.9 (Afanas'ev and Stesmans, 2000)."], "quench_ps": 13.8, "partly_crystallised": false, "density_g_cm3": 5.528, "optical_permittivity_zz": 3.42, "gap_ev": {"r2scan": 4.15, "hse06": 4.806, "dielectric_dependent_pbe0": 5.951, "dielectric_dependent_pbe0_with_vibrations": 5.629}, "cations": {"Hf": {"anions_around": 5.684, "median_bond_angstrom": 2.1}, "Si": {"anions_around": 4.0, "median_bond_angstrom": 1.648}}, "largest_force_left_ev_angstrom": 0.022, "structure_from_learned_potential": {"lattice_angstrom": [[11.444, 0.0, 0.0], [0.0, 11.444, 0.0], [0.0, 0.0, 11.444]], "sites_fractional": [["Si", 0.7156, 0.5792, 0.7678], ["Si", 0.2639, 0.0874, 0.4638], ["Hf", 0.6328, 0.801, 0.4194], ["O", 0.4799, 0.1287, 0.9471], ["O", 0.0526, 0.1853, 0.7379], ["Si", 0.2123, 0.6988, 0.5367], ["O", 0.7293, 0.0977, 0.8686], ["Hf", 0.8241, 0.3123, 0.2432], ["N", 0.3551, 0.9695, 0.4646], ["O", 0.8326, 0.2911, 0.6649], ["O", 0.8756, 0.7726, 0.9851], ["Si", 0.8019, 0.1992, 0.5613], ["O", 0.7145, 0.8355, 0.2617], ["Si", 0.7812, 0.5693, 0.3698], ["N", 0.7762, 0.8326, 0.5383], ["O", 0.1657, 0.1008, 0.3611], ["O", 0.5247, 0.0286, 0.1465], ["O", 0.6413, 0.6952, 0.8089], ["O", 0.1886, 0.7345, 0.0935], ["Hf", 0.5219, 0.5702, 0.5235], ["O", 0.6257, 0.8988, 0.9184], ["Hf", 0.954, 0.6582, 0.8777], ["N", 0.6454, 0.6219, 0.41], ["N", 0.1228, 0.9612, 0.0737], ["O", 0.2357, 0.1214, 0.9252], ["Si", 0.7582, 0.9335, 0.6464], ["Si", 0.1487, 0.8484, 0.1718], ["Si", 0.5822, 0.8227, 0.806], ["O", 0.8971, 0.2115, 0.4563], ["Hf", 0.4283, 0.8922, 0.6292], ["Hf", 0.2288, 0.1007, 0.7386], ["O", 0.0749, 0.7339, 0.5138], ["O", 0.2469, 0.2866, 0.7038], ["N", 0.809, 0.0724, 0.6366], ["O", 0.8311, 0.8775, 0.7602], ["O", 0.9433, 0.0542, 0.9156], ["Hf", 0.0059, 0.6671, 0.3527], ["O", 0.4301, 0.4472, 0.6488], ["O", 0.7136, 0.1734, 0.2702], ["Si", 0.7982, 0.4116, 0.9565], ["Hf", 0.6788, 0.0, 0.2105], ["O", 0.1836, 0.0699, 0.58], ["O", 0.4642, 0.4087, 0.9225], ["O", 0.2544, 0.7269, 0.8734], ["Hf", 0.9873, 0.0795, 0.0875], ["Hf", 0.3805, 0.3197, 0.3056], ["O", 0.3979, 0.0512, 0.7128], ["Hf", 0.0505, 0.229, 0.3814], ["O", 0.4436, 0.8148, 0.7868], ["N", 0.079, 0.2331, 0.047], ["Hf", 0.8028, 0.9405, 0.9271], ["O", 0.0534, 0.7477, 0.7555], ["O", 0.291, 0.7406, 0.4283], ["O", 0.9524, 0.1703, 0.2395], ["O", 0.2581, 0.3483, 0.9814], ["Si", 0.109, 0.4416, 0.252], ["Si", 0.1013, 0.3116, 0.6905], ["O", 0.8865, 0.3068, 0.9091], ["O", 0.1973, 0.3376, 0.3005], ["O", 0.6733, 0.2208, 0.4999], ["N", 0.1884, 0.9396, 0.8212], ["O", 0.5724, 0.2377, 0.7355], ["O", 0.9859, 0.3819, 0.2973], ["Si", 0.1852, 0.8004, 0.7757], ["O", 0.7696, 0.3659, 0.0891], ["Si", 0.2224, 0.2185, 0.032], ["Hf", 0.9058, 0.722, 0.6025], ["N", 0.6079, 0.9277, 0.6903], ["O", 0.4802, 0.8255, 0.3286], ["O", 0.2361, 0.5631, 0.566], ["O", 0.6331, 0.528, 0.6583], ["O", 0.4069, 0.3974, 0.1536], ["Si", 0.4231, 0.0674, 0.0598], ["O", 0.5065, 0.2114, 0.3375], ["Hf", 0.2911, 0.394, 0.557], ["Hf", 0.8749, 0.1696, 0.7873], ["O", 0.3265, 0.5653, 0.0189], ["Hf", 0.5476, 0.3979, 0.7753], ["N", 0.853, 0.6341, 0.2521], ["Hf", 0.8616, 0.7892, 0.1656], ["O", 0.4095, 0.446, 0.4229], ["N", 0.883, 0.6057, 0.4747], ["N", 0.824, 0.9768, 0.1071], ["O", 0.9036, 0.51, 0.9724], ["Si", 0.2204, 0.6503, 0.9861], ["O", 0.6327, 0.014, 0.3892], ["O", 0.1341, 0.5578, 0.3251], ["Si", 0.2188, 0.9766, 0.9611], ["O", 0.3272, 0.1661, 0.1198], ["O", 0.1071, 0.5807, 0.9341], ["O", 0.3484, 0.9535, 0.0164], ["N", 0.021, 0.8135, 0.2407], ["Si", 0.6245, 0.1562, 0.3861], ["O", 0.3172, 0.227, 0.469], ["N", 0.6981, 0.464, 0.8626], ["Hf", 0.5633, 0.0849, 0.8045], ["O", 0.503, 0.7423, 0.5517], ["O", 0.2547, 0.7873, 0.6474], ["Hf", 0.0531, 0.3975, 0.9627], ["O", 0.7579, 0.4289, 0.3459], ["O", 0.0701, 0.4096, 0.7841], ["N", 0.8525, 0.6189, 0.741], ["Si", 0.3483, 0.8583, 0.3635], ["O", 0.2588, 0.8814, 0.2555], ["O", 0.1031, 0.3348, 0.5484], ["Si", 0.3705, 0.4323, 0.0222], ["O", 0.1058, 0.4664, 0.1175]]}, "structure_after_r2scan": {"lattice_angstrom": [[11.514, -0.046, -0.292], [-0.046, 11.291, 0.088], [-0.292, 0.088, 11.565]], "sites_fractional": [["Si", 0.7179, 0.5783, 0.767], ["Si", 0.2626, 0.0866, 0.4637], ["Hf", 0.6341, 0.8035, 0.4162], ["O", 0.4803, 0.1239, 0.9458], ["O", 0.0555, 0.1803, 0.7344], ["Si", 0.2098, 0.7003, 0.539], ["O", 0.7308, 0.1015, 0.8589], ["Hf", 0.8241, 0.3136, 0.2435], ["N", 0.3547, 0.9696, 0.4646], ["O", 0.8429, 0.293, 0.6582], ["O", 0.8742, 0.7741, 0.9877], ["Si", 0.8077, 0.1987, 0.5572], ["O", 0.7168, 0.837, 0.2645], ["Si", 0.7776, 0.5682, 0.3701], ["N", 0.775, 0.8304, 0.5451], ["O", 0.1628, 0.1007, 0.3589], ["O", 0.5274, 0.0235, 0.1459], ["O", 0.649, 0.6949, 0.8114], ["O", 0.1838, 0.7342, 0.0893], ["Hf", 0.5238, 0.5708, 0.5213], ["O", 0.6244, 0.9017, 0.9164], ["Hf", 0.9529, 0.666, 0.8786], ["N", 0.644, 0.6198, 0.4098], ["N", 0.1221, 0.9612, 0.0707], ["O", 0.2324, 0.1228, 0.9214], ["Si", 0.7586, 0.9324, 0.6505], ["Si", 0.1457, 0.8455, 0.1686], ["Si", 0.5861, 0.8212, 0.8044], ["O", 0.8973, 0.2082, 0.4524], ["Hf", 0.4308, 0.8884, 0.6263], ["Hf", 0.2319, 0.098, 0.7356], ["O", 0.0736, 0.7371, 0.5115], ["O", 0.2485, 0.2866, 0.7043], ["N", 0.8133, 0.0717, 0.6362], ["O", 0.8306, 0.8792, 0.7693], ["O", 0.9415, 0.0581, 0.9217], ["Hf", 0.0039, 0.6668, 0.3535], ["O", 0.4263, 0.4536, 0.6502], ["O", 0.7081, 0.1778, 0.2706], ["Si", 0.8025, 0.4118, 0.9556], ["Hf", 0.684, 0.0032, 0.2105], ["O", 0.1842, 0.0689, 0.5767], ["O", 0.4636, 0.4145, 0.9297], ["O", 0.2574, 0.7264, 0.8747], ["Hf", 0.9906, 0.0818, 0.0912], ["Hf", 0.3784, 0.3214, 0.3101], ["O", 0.3974, 0.0455, 0.7113], ["Hf", 0.0504, 0.2296, 0.3845], ["O", 0.4483, 0.8064, 0.7817], ["N", 0.0841, 0.2315, 0.0471], ["Hf", 0.801, 0.9446, 0.9292], ["O", 0.0533, 0.7454, 0.7524], ["O", 0.2911, 0.7409, 0.4364], ["O", 0.9506, 0.1734, 0.2385], ["O", 0.2582, 0.3507, 0.9819], ["Si", 0.1079, 0.4442, 0.2514], ["Si", 0.1026, 0.3099, 0.6899], ["O", 0.8888, 0.3084, 0.9077], ["O", 0.1969, 0.3403, 0.3044], ["O", 0.6769, 0.2213, 0.4969], ["N", 0.1841, 0.9391, 0.8202], ["O", 0.5622, 0.2436, 0.7422], ["O", 0.9867, 0.3856, 0.2982], ["Si", 0.1852, 0.7992, 0.7748], ["O", 0.7762, 0.3638, 0.0856], ["Si", 0.225, 0.2169, 0.0292], ["Hf", 0.9077, 0.7174, 0.6012], ["N", 0.6093, 0.9284, 0.6903], ["O", 0.4758, 0.8247, 0.3321], ["O", 0.2277, 0.5618, 0.567], ["O", 0.6313, 0.5275, 0.6598], ["O", 0.4084, 0.3952, 0.1585], ["Si", 0.4242, 0.0635, 0.0573], ["O", 0.5018, 0.2079, 0.3402], ["Hf", 0.2894, 0.3948, 0.5571], ["Hf", 0.8792, 0.1708, 0.7847], ["O", 0.3271, 0.568, 0.027], ["Hf", 0.5398, 0.4042, 0.7827], ["N", 0.8475, 0.6341, 0.2545], ["Hf", 0.8572, 0.7887, 0.1643], ["O", 0.4066, 0.4483, 0.4255], ["N", 0.8837, 0.6033, 0.4748], ["N", 0.822, 0.9794, 0.1081], ["O", 0.9065, 0.5138, 0.9699], ["Si", 0.2208, 0.6511, 0.9866], ["O", 0.6363, 0.0117, 0.3882], ["O", 0.1329, 0.5631, 0.3222], ["Si", 0.2142, 0.9765, 0.96], ["O", 0.3327, 0.1622, 0.1149], ["O", 0.1071, 0.5815, 0.931], ["O", 0.3448, 0.9498, 0.0159], ["N", 0.0199, 0.8108, 0.2357], ["Si", 0.6241, 0.1554, 0.3844], ["O", 0.3169, 0.227, 0.4712], ["N", 0.6987, 0.4629, 0.8624], ["Hf", 0.5604, 0.0845, 0.8061], ["O", 0.5084, 0.7424, 0.5494], ["O", 0.2528, 0.7871, 0.6504], ["Hf", 0.0544, 0.3982, 0.9599], ["O", 0.7563, 0.4269, 0.3432], ["O", 0.0726, 0.4052, 0.7836], ["N", 0.8537, 0.6179, 0.7412], ["Si", 0.3466, 0.8571, 0.3657], ["O", 0.2557, 0.8771, 0.2561], ["O", 0.1021, 0.3336, 0.5479], ["Si", 0.3723, 0.4337, 0.0267], ["O", 0.1039, 0.4655, 0.1173]]}, "run_times": ["r²SCAN and HSE06 on the channel's crystal in our DFT code (8 atoms): 26 s on 16 vCPUs (Intel Xeon).", "melt, quench and vibrations of the glass with PET-MAD, 6 runs (107 atoms): 2,197 to 2,683 s each on 4 vCPUs (AMD EPYC).", "r²SCAN relaxation of the glass in our DFT code, 6 runs (107 atoms): 166 to 1,080 s each on 16 vCPUs (AMD EPYC, Intel Xeon).", "levels of the glass in our DFT code, once with HSE06 and twice with dielectric-dependent PBE0, 6 runs (107 atoms): 377 to 903 s each on 16 vCPUs (AMD EPYC, Intel Xeon).", "melt and quench of the insulator on the channel with PET-MAD, 10 runs (221 atoms): 871 to 4,599 s each on 16 vCPUs (AMD EPYC).", "r²SCAN relaxation of the stack in our DFT code, 10 runs (221 atoms): 162 to 414 s each on 16 vCPUs (AMD EPYC, Intel Xeon)."]}